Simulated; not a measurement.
{"formula": "Mg3TeO6", "space_group": "R-3", "property": "electronic permittivity and Born charges", "method": {"name": "HSE06 perturbation theory, with the ions held, on the structure from r²SCAN", "program": "dft", "known_error": "In our tests of HSE06 on 19 crystals without moments, the electronic permittivity was typically 2% from the measured one, and at worst 35% too low."}, "notes": ["The indices and the reflectance, at normal incidence, hold well below the gap and above the vibrations, and the polarisability is by Clausius and Mossotti's relation. A single permittivity is a mean over directions, and the single index and the reflectance follow from the mean electronic permittivity. The principal indices are listed lowest first, and the birefringence is their spread.", "Tensors have x along a and y in the plane of a and b, and a Born tensor is that of the atom at its site's listed position, with a row for each direction of the field. An element's sites are numbered in the structure's order.", "The structure's stability wasn't tested in HSE06.", "The values leave out spin–orbit coupling.", "The remaining notes are on the crystal's structure and ground state.", "The gap in r²SCAN is typically 20 to 30% too narrow, by our tests."], "caution": "The crystal's structure or ground state is in some doubt; see the notes after the results.", "values": {"electronic_permittivity": 3.04, "refractive_index": 1.74, "principal_refractive_indices": [1.734, 1.748, 1.748], "birefringence": 0.014, "reflectance_below_the_gap": 0.073, "electronic_polarisability_Å3_per_formula_unit": 10.6, "electronic_permittivity_tensor": [[3.05, 0, 0], [0, 3.05, 0], [0, 0, 3.01]], "born_charges_e": [{"site": "Mg", "mean": 2.14, "tensor": [[2.04, -0.04, -0.01], [0.01, 2.29, -0.11], [-0.24, 0.12, 2.09]]}, {"site": "Te1", "mean": 4.68, "tensor": [[4.59, 0.02, 0], [-0.02, 4.59, 0], [0, 0, 4.87]]}, {"site": "Te2", "mean": 4.66, "tensor": [[4.84, 0.07, 0], [-0.07, 4.84, 0], [0, 0, 4.3]]}, {"site": "O1", "mean": -1.84, "tensor": [[-1.7, 0.23, -0.22], [0.22, -2.1, 0.38], [-0.13, 0.39, -1.73]]}, {"site": "O2", "mean": -1.85, "tensor": [[-1.57, 0.18, -0.15], [0.18, -2.1, 0.38], [-0.08, 0.34, -1.89]]}]}, "structure": {"cell": {"a": 8.6, "c": 10.323}, "sites": [["Mg", "18f", 0.0404, 0.2654, 0.2111], ["Te", "3a", 0, 0, 0], ["Te", "3b", 0, 0, 0.5], ["O", "18f", 0.025, 0.1857, 0.8844], ["O", "18f", 0.0291, 0.2017, 0.4006]], "relaxed_in": "r²SCAN", "starting_structure": "a calculated one from the Materials Project"}, "ground_state": {"method": "r²SCAN", "program": "dft", "energy_above_hull_meV_per_atom": 0, "magnetic_order": "none"}, "notes_on_the_results": {"notes": ["The remaining notes are on the crystal's structure and ground state.", "Learned potentials relaxed some other structures of this formula and put them higher, and DFT didn't calculate them, so one may still be lower."]}, "run_times": {"this_property": ["HSE06 single point (20 atoms, 3×3×3 k-mesh): 15 s on 16 vCPUs (AMD EPYC).", "HSE06 DFPT permittivity and Born charges with their ground state (20 atoms, 3×3×3 k-mesh): 4.8 min on 16 vCPUs (AMD EPYC).", "Together these used 81 vCPU-minutes."]}}